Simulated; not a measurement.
{"formula": "V6Ga2C", "space_group": "I4/mmm", "property": "orbital make-up of the electronic states", "method": {"name": "r²SCAN, with Löwdin's projections of the states", "program": "our DFT code", "known_error": "In our tests on 61 crystals, our DFT code and VASP agreed within 0.05 eV on a centre and 1 point on a share nine times in ten, but another choice of orbitals often changes a share by 10 to 60% of itself, and typically moves a centre by 0.1 eV, or by 0.3 for an early metal's d and 0.7 for a metal's p."}, "notes": ["Our DFT code projects the states on free atoms' orbitals, made orthogonal by Löwdin's method, and our own script averages over energy, so counts and shares are approximate.", "A shell's centre is the mean energy of the middle 80% of its filled states, over all its element's atoms, and its marks are the means around their 10% and 90% points. Its count includes its share of the bonds, so a formally empty shell has one too.", "Energies are from the Fermi level, and states are counted down to −17 eV. A shell may have gaps between its marks, so its centre is a mean and needn't be a level. Weight in a distant band can pull a mark far out, and the centre too.", "Densities of states are of both spins, and are converged to about 5%, except beside narrow peaks and in dips. Those at the Fermi level are averaged over about 0.1 eV, so beside a steep edge they take in its tail.", "The rest of the states lies in shells that aren't named, such as most elements' outer s, or in no orbital, as between the atoms. Most metals' empty p shells aren't projected on, so their neighbours' counts and shares take in part of that weight."], "caution": "The crystal's structure or ground state is in some doubt; see the notes after the results.", "structure": {"cell": {"a": 5.741, "c": 6.994}, "sites": [["V", "4e", 0, 0, 0.2824], ["V", "8h", 0.2516, 0.2516, 0], ["Ga", "4d", 0, 0.5, 0.25], ["C", "2a", 0, 0, 0]], "relaxed_in": "r²SCAN", "starting_structure": "a calculated one from the Alexandria database"}, "values": {"filled_shells": {"V 3d": {"electrons_per_atom": 3.9, "centre_eV": -1.79, "lower_mark_eV": -4.6, "upper_mark_eV": -0.4}, "Ga 4s": {"electrons_per_atom": 1.2, "centre_eV": -7.28, "lower_mark_eV": -8.4, "upper_mark_eV": -4.6}, "Ga 4p": {"electrons_per_atom": 2.6, "centre_eV": -2.93, "lower_mark_eV": -5.6, "upper_mark_eV": -1.4}, "C 2p": {"electrons_per_atom": 3.4, "centre_eV": -4.31, "lower_mark_eV": -5.6, "upper_mark_eV": -1.8}}, "states_at_the_fermi_level_per_eV_per_atom": 0.42, "mean_states_per_eV_per_atom_in_ranges_from_the_fermi_level": {"−1.5 to 0 eV": 0.93, "−0.3 to 0 eV": 0.72, "0 to 0.3 eV": 0.44, "0 to 1.5 eV": 0.84}, "shares_at_the_fermi_level_percent": {"V 3d": 92, "Ga 4p": 3, "C 2p": 1, "the rest": 4}, "states_at_the_fermi_level_per_eV_per_atom_of_its_element": {"V 3d": 0.58, "Ga 4s": 0.004, "Ga 4p": 0.059, "C 2p": 0.027}}, "ground_state": {"method": "r²SCAN", "program": "our DFT code", "energy_above_hull_meV_per_atom": 61, "magnetic_order": "antiferromagnetic"}, "notes_on_the_results": {"notes": ["Within 1.5 eV of the Fermi level the density of states, per eV and atom and averaged over about 0.1 eV, is highest (1.66) at −0.95 eV. It stays above half of that from −1.83 to −0.78 eV. Within 1.5 eV of the Fermi level it is lowest (0.36) at +0.05 eV.", "The remaining notes are on the crystal's structure and ground state.", "The crystal's relaxation began in space group Immm with 9 atoms in the primitive cell, and ended within 0.03 Å of the higher symmetry of space group I4/mmm.", "DFT often gives a metal weak moments that the real one lacks, so this one's may not be real."]}, "run_times": {"this_property": ["Our DFT code, r²SCAN single point with density of states (9 atoms, 9×9×9 k-mesh, 16×16×16 k-mesh for the density of states, spin-polarised): 1.7 min on 16 vCPUs (AMD EPYC)."]}}